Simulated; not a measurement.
{"formula": "SrAgScTe2Se", "space_group": "Cmcm", "property": "effective masses", "method": {"name": "r²SCAN+rVV10 without spin–orbit coupling or phonons, as the bare bands' conductivity masses, averaged over each edge's carriers at 300 K", "program": "The DFT code and BoltzTraP2 26.3.1", "known_error": "In our tests against HSE06 with spin–orbit coupling, r²SCAN's mean masses were 8% off for the electrons of 12 semiconductors and 13% off for the holes of nine, which were mostly too light."}, "notes": ["A carrier's mass is the harmonic mean over directions.", "The distance to the next band is the least at one k-point, among the states within 0.1 eV of the edge.", "Spin–orbit coupling on its heavy atoms can change the masses markedly.", "Coordinates of k are in the reciprocal axes of the conventional cell.", "The remaining notes are on the crystal's structure and ground state.", "r²SCAN+rVV10 puts Cu's and Ag's filled d levels too high, so such a compound's gap is typically 0.6 to 1.1 eV too narrow, and can close.", "With spin–orbit coupling a gap in r²SCAN+rVV10 is usually too narrow, so it needn't be nearer the real one than the gap without."], "values": {"electron_mass_mₑ": 0.69, "electron_masses_by_direction_mₑ": {"along a": 0.38, "along b": 0.96, "along c": 1.4}, "electron_density_of_states_mass_mₑ": 0.73, "effective_density_of_conduction_states_at_300_K_per_cm3": 1.6e+19, "conduction_bottom_at": "zone-boundary point k = (0, 1, 0)", "distance_to_the_next_conduction_band_eV": 0.09, "hole_mass_mₑ": 0.4, "hole_masses_by_direction_mₑ": {"along a": 0.2, "along b": 0.63, "along c": 1.2}, "hole_density_of_states_mass_mₑ": 0.49, "effective_density_of_valence_states_at_300_K_per_cm3": 8.6e+18, "valence_top_at": "Γ", "distance_to_the_next_valence_band_eV": 0.11}, "structure": {"cell": {"a": 4.272, "b": 14.241, "c": 10.626}, "sites": [["Ag", "4c", 0, 0.4746, 0.25], ["Sr", "4c", 0, 0.7423, 0.25], ["Sc", "4a", 0, 0, 0], ["Te", "8f", 0, 0.3587, 0.046], ["Se", "4c", 0, 0.08, 0.25]], "relaxed_in": "r²SCAN+rVV10", "starting_structure": "a calculated one from the Open Quantum Materials Database"}, "ground_state": {"method": "r²SCAN+rVV10", "program": "dft", "energy_above_hull_meV_per_atom": 67, "magnetic_order": "none"}, "run_times": {"this_property": ["r²SCAN+rVV10 single point with band energies, 6 runs (12 atoms, 80 k-points): from 10 s (bands at 42 k-points) to 25 s (bands at 320 k-points) on 16 vCPUs (AMD EPYC), summing to 1.8 min.", "BoltzTraP2, band interpolation and Boltzmann transport (12 atoms, 6 bands, 525 irreducible k-points): 11 s on 4 vCPUs (AMD EPYC).", "Together these used 29 vCPU-minutes."]}}